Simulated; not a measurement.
{"property": "core-level binding energies and their shifts (XPS)", "molecule": "Cl2", "molecule_name": "chlorine", "structure_from": "One conformer of a single free molecule, which r²SCAN+rVV10 in our DFT code relaxed from the learned potential OrbMol's. Some such vapours are largely dimers, and some of these compounds may never have been made.", "series": ["Core levels of the halogens, as free molecules, changing the halogen", "Core levels of chlorinating gases, as free molecules, changing the gas"], "definition": "A binding energy is the energy that takes one electron out of that atom's core shell, with the other electrons relaxed and the nuclei held, as in the main line of an X-ray photoelectron spectrum (XPS). It counts from the vacuum level. A shift is this line less the other, so that a positive one is a higher binding energy. Its initial-state part is the change in the depth of the shell's Kohn–Sham level without a hole, and its final-state part is the rest, which is negative where the hole is better screened. Satellites, multiplets and vibrations are left out.", "method": "Plane-wave PAW DFT in VASP 6.6.1, in r²SCAN, HSE06, RPBE and PBEsol, all on that one structure, with a cutoff of 450 eV, real-space projectors, Gaussian smearing of 0.05 eV and a cube 12 Å wide, with the Coulomb kernel cut off. The PAW file is Cl_GW. Each energy is the difference of two self-consistent total energies, with and without the hole (ΔSCF). The hole is spherical and has no spin, and the rest of the core is frozen. The runs have no spin. The electron leaves the molecule. With a hole the bands' fillings are held, with few or no empty bands, so VASP's warnings of too few bands and of their order are expected. The energy is minimised until a step gains under 3 meV, or for at most 40 steps (twice, if those still gain over 30), in PBEsol from the ground state's orbitals, and then in each other functional from the last one's. That aims at the state which grows out of the ground state, though where the hole pulls an empty level down, electrons can drift into it. Charges are Bader's, from critic2, and count the hole's own. They're only a rough guide to a shift, since a hole makes its atom's basin swell, and the border between two atoms of one element moves easily.", "scale": "The calculation gives only differences, so each functional is made to match one measured line of each element, which no shift depends on: Cl 2p3/2 at 207.39 eV in HCl gas (as given by Beach, 1985).", "known_errors": "Our lab check was on free molecules. r²SCAN missed 90 measured shifts between two gases or two atoms of one by 0.14 eV on average, or 7% of their mean size (HSE06 by 0.16 eV, RPBE by 0.21 eV and PBEsol by 0.17 eV), and by 0.8 at most, and had the right sign in 86 of the 86 of 0.2 eV or more. That met our own marks. On the molecules by which we chose the PAW files, r²SCAN's shifts differed on average from those of all-electron PySCF, whose whole core relaxes, by 0.09 eV for Cl (3%; 7 molecules; 0.03 eV in the final-state part alone). A line also depends on its structure: bonds 0.02 Å shorter moved one molecule's Hf 4f by 0.22 eV.", "second_code": "PySCF repeated the shifts on the same structures, also with a spherical hole that has no spin, but always in the line's own shell, and with the whole core relaxed. Its r²SCAN has all electrons, scalar relativity (X2C), and Dyall's triple-zeta basis, with its core functions on the hole's atom. That missed 84 of our check's measured shifts by 0.14 eV on average, or 7%, where VASP's r²SCAN missed them by 0.13. Its CCSD(T) correlates the valence of a Hartree–Fock state, in which our own script holds the hole as a fixed potential. It has no relativity, and def2-TZVP, which is uncontracted on the hole's atom. That missed 59 of our check's measured shifts by 0.07 eV on average, or 3%, where VASP's r²SCAN missed them by 0.10.", "lines": [{"line": "Cl 2p3/2", "atom": "Cl1", "which_is": "Cl bonded to Cl", "atoms_like_it_with_itself": 2, "bond_lengths_ang": {"Cl": [1.99]}, "binding_energy_eV": {"r²SCAN": 207.92, "HSE06": 207.9, "RPBE": 207.84, "PBEsol": 207.91}, "shifts": [{"from": "free HCl's Cl bonded to H", "eV": {"r²SCAN": 0.53, "HSE06": 0.51, "RPBE": 0.45, "PBEsol": 0.52}, "initial-state_part_in_r²SCAN_eV": 1.19, "final-state_part_in_r²SCAN_eV": -0.66}], "that_shift_in_PySCF": {"eV": {"r²SCAN": 0.51, "CCSD(T)": 0.45}}, "in_r²SCAN": {"bader_charge_without_and_with_the_hole_e": [0.0, 0.52]}}], "agreement_of_the_functionals": {"shifts_whose_sign_they_agree_on": 1, "shifts_whose_sign_they_disagree_on": 0, "their_mean_span": "0.08 eV, or 16% of the shifts' mean size"}, "structure": {"about": "In Å. The atoms with lines are numbered.", "atoms": ["Cl1 0.00 0.00 0.00", "Cl 1.99 -0.01 -0.13"]}, "run_times": ["a molecule's ground state and core hole in PySCF, in r²SCAN (2 atoms): 15 s on 16 vCPUs (AMD EPYC).", "a molecule's ground state and core hole in PySCF, in CCSD(T) (2 atoms): 16 s on 16 vCPUs (Intel Xeon)."]}